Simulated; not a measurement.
{"formula": "BaTi2As2O", "space_group": "P4/mmm", "property": "electric field gradients and quadrupole couplings", "method": {"name": "r²SCAN", "program": "dft", "known_error": "In our tests on 74 crystals, none a known magnet or with a U, 83 quadrupole couplings lay typically 10% from the measured ones, but small ones can be far off, and in four salts with nearly degenerate d orbitals Fe's Mössbauer splittings were mostly 1.6 to 3 times too large."}, "notes": ["The gradients are for atoms at rest. Vzz is the tensor's principal value of largest size. A coupling is the size of eQVzz/h, for the isotope's tabulated quadrupole moment Q (Stone, IAEA, INDC(NDS)-0833, 2021)."], "caution": "Some of these results are doubtful; see the notes after them.", "structure": {"cell": {"a": 4.044, "c": 7.401}, "sites": [["Ba", "1a", 0, 0, 0], ["Ti", "2e", 0, 0.5, 0.5], ["As", "2h", 0.5, 0.5, 0.2594], ["O", "1b", 0, 0, 0.5]], "relaxed_in": "r²SCAN", "starting_structure": "a calculated one from the Materials Project"}, "values": {"sites": {"Ba": {"Vzz_1e21_V_per_m2": -2.82, "asymmetry": 0.06, "isotope": "137Ba", "quadrupole_coupling_size_MHz": 16.1, "highest_NQR_line_MHz": 8.04}, "Ti": {"Vzz_1e21_V_per_m2": 6.74, "asymmetry": 0.03, "isotope": "49Ti", "quadrupole_coupling_size_MHz": 40.3, "highest_NQR_line_MHz": 8.63}, "As": {"Vzz_1e21_V_per_m2": -2.35, "asymmetry": 0.0, "Vzz_axis": "along c", "isotope": "75As", "quadrupole_coupling_size_MHz": 17.7, "highest_NQR_line_MHz": 8.85}, "O": {"Vzz_1e21_V_per_m2": -0.81, "asymmetry": 0.16, "isotope": "17O", "quadrupole_coupling_size_MHz": 0.499, "highest_NQR_line_MHz": 0.149}}}, "ground_state": {"method": "r²SCAN", "program": "dft", "energy_above_hull_meV_per_atom": 0, "magnetic_order": "antiferromagnetic"}, "notes_on_the_results": {"notes": ["By Löwdin's projections, As's p orbital along the axis of Vzz holds 1.33 electrons, and the two across it 1.34 each on average. These counts move charge from anions to cations, so they compare only between sites with like neighbours, and to about 0.03 electron. So small an imbalance says little about the gradient.", "At Ba, Ti and O, a coarser mesh of k-points may change the gradient by up to a quarter, or by 0.04 × 10²¹ V/m² where it is small.", "The gradients are those of the magnetic state, whose order, uneven filling of the orbitals or slight distortion can give a site a gradient or an asymmetry that the structure's symmetry forbids. Where it makes a site's atoms differ, the largest is given. Vzz runs from −2.35 to −1.65 at As. An NQR line leaves out the hyperfine field of that order, which would split it.", "The remaining notes are on the crystal's structure and ground state.", "DFT often gives a metal weak moments that the real one lacks, so this one's may not be real.", "In its magnetic order, a distortion shifts atoms by up to 0.02 Å, which is averaged out in the structure that is given."]}, "run_times": {"this_property": ["r²SCAN single point with electric field gradients, 2 runs (24 atoms, spin-polarised): 32 s (180 k-points) and 47 s (384 k-points) on 16 vCPUs (AMD EPYC).", "r²SCAN single point (24 atoms, 180 k-points, spin-polarised): 30 s on 16 vCPUs (AMD EPYC).", "Together these used 29 vCPU-minutes."]}}